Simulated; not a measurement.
{"formula": "La2YFeSn", "space_group": "P4/mmm", "property": "Mössbauer parameters", "of": {"nucleus": "119Sn"}, "method": {"name": "r²SCAN", "program": "dft", "known_error": "In our tests its isomer shifts missed 27 measured ones by 0.12 mm/s on average, and its splittings were typically a quarter off, and too large for tin(II)."}, "notes": ["The parameters are for atoms at rest. Velocities are for the γ ray of 23.87 keV. The splitting has the sign of eQVzz, for the excited level's tabulated quadrupole moment Q of −132 mb (Stone, IAEA, INDC(NDS)-0833, 2021).", "The hyperfine field rests on the calculated magnetic order, leaves out its orbital and dipolar parts, and isn't given as a value. At Sb in Pd₂MnSb it was 15% too large (Phys. Rev. C 13, OSTI 7362589).", "The isomer shift is against CaSnO₃ or SnO₂, from the density at the nucleus by a straight line that is fitted to the measured shifts of 27 sites. How well it ranks similar crystals hasn't been tested.", "Spin–orbit coupling is left out, which can move the gradients at and beside Sn. In our tests it moved some heavy elements' by next to nothing, and Bi's in Bi₂Se₃ by over half.", "The gradients are those of the magnetic state, whose order, uneven filling of the orbitals or slight distortion can give a site a gradient or an asymmetry that the structure's symmetry forbids.", "The remaining notes are on the crystal's structure and ground state.", "r²SCAN puts the magnetic metals Cr, Fe and Co too low in energy beside many of their compounds, so one that has been made can seem unstable, most of all where that element is among its competing phases."], "caution": "The crystal's structure or ground state is in some doubt; see the notes after the results.", "values": {"sites": {"Sn": {"isomer_shift_mm_per_s": 1.79, "quadrupole_splitting_mm_per_s": -0.04, "Vzz_1e21_V_per_m2": 0.42, "asymmetry": 0, "Vzz_axis": "along c", "contact_hyperfine_field_T": null}}}, "structure": {"cell": {"a": 5.037, "c": 5.433}, "sites": [["La", "2e", 0, 0.5, 0.5], ["Y", "1a", 0, 0, 0], ["Fe", "1b", 0, 0, 0.5], ["Sn", "1c", 0.5, 0.5, 0]], "relaxed_in": "r²SCAN", "starting_structure": "a calculated one from the Alexandria database"}, "ground_state": {"method": "r²SCAN", "program": "dft", "energy_above_hull_meV_per_atom": 185, "magnetic_order": "antiferromagnetic", "kind_of_order_is_decided_in_this_method": false}, "notes_on_the_results": {"notes": ["At Sn the calculation gives a contact hyperfine field of zero.", "By Löwdin's projections, Sn's valence shell holds 1.44 s and 3.27 p electrons, of which the p orbital along the axis of Vzz holds 1.06 electrons, and the two across it 1.10 each on average. These counts move charge from anions to cations, so they compare only between sites with like neighbours, and to about 0.03 electron. In our tests an imbalance of under 0.2 electron followed the gradient poorly. In a few test crystals an s electron was worth about +3.6 mm/s of shift, and a p electron −0.4.", "The remaining notes are on the crystal's structure and ground state.", "The magnetic order is undecided, since the lowest states are too close to rank with confidence. DFT often gives a metal weak moments that the real one lacks, so this one's may not be real."]}, "run_times": {"this_property": ["r²SCAN single point with electric field gradients, 2 runs (10 atoms, spin-polarised): 68 s (9×9×9 k-mesh) and 88 s (1,600 k-points) on 16 vCPUs (Intel Xeon).", "r²SCAN single point (10 atoms, 7×7×7 k-mesh, spin-polarised): 36 s on 16 vCPUs (Intel Xeon).", "Together these used 51 vCPU-minutes."]}}